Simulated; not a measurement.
{"formula": "Ba4Ag2O", "space_group": "I4/mmm", "property": "orbital make-up of the electronic states", "method": {"name": "r²SCAN, with Löwdin's projections of the states", "program": "our DFT code", "known_error": "In our tests on 61 crystals, our DFT code and VASP agreed within 0.05 eV on a centre and 1 point on a share nine times in ten, but another choice of orbitals often changes a share by 10 to 60% of itself, and typically moves a centre by 0.1 eV, or by 0.3 for an early metal's d and 0.7 for a metal's p."}, "notes": ["Our DFT code projects the states on free atoms' orbitals, made orthogonal by Löwdin's method, and our own script averages over energy, so counts and shares are approximate.", "A shell's centre is the mean energy of the middle 80% of its filled states, over all its element's atoms, and its marks are the means around their 10% and 90% points. Its count includes its share of the bonds, so a formally empty shell has one too.", "What a shell has below the lowest energy that is counted, as in the 2s bands of N, O and F, is left out, so its count can be short.", "Energies are from the Fermi level, and states are counted down to −12 eV, or −17 for Ba 5p. A shell may have gaps between its marks, so its centre is a mean and needn't be a level. Weight in a distant band can pull a mark far out, and the centre too.", "Densities of states are of both spins, and are converged to about 5%, except beside narrow peaks and in dips. Those at the Fermi level are averaged over about 0.1 eV, so beside a steep edge they take in its tail.", "The rest of the states lies in shells that aren't named, such as most elements' outer s, or in no orbital, as between the atoms. Most metals' empty p shells aren't projected on, so their neighbours' counts and shares take in part of that weight.", "The empty d shell of Ba is projected on for the shares, and not for the counts.", "The d shell of Ba is wide enough to take in part of the neighbours' states, so its weight at the Fermi level can be too high.", "These states are calculated without spin–orbit coupling, which would split Ba 5p."], "values": {"filled_shells": {"Ba 5p": {"electrons_per_atom": 5.9, "centre_eV": -14.47, "lower_mark_eV": -14.8, "upper_mark_eV": -13.8}, "Ag 4d": {"electrons_per_atom": 9.9, "centre_eV": -4.94, "lower_mark_eV": -5.0, "upper_mark_eV": -4.9}, "O 2p": {"electrons_per_atom": 5.3, "centre_eV": -3.73, "lower_mark_eV": -4.3, "upper_mark_eV": -2.9}}, "states_at_the_fermi_level_per_eV_per_atom": 0.75, "mean_states_per_eV_per_atom_in_ranges_from_the_fermi_level": {"−1.5 to 0 eV": 0.38, "−0.3 to 0 eV": 0.58, "0 to 0.3 eV": 1.07, "0 to 1.5 eV": 0.9}, "shares_at_the_fermi_level_percent": {"Ba 5d": 75, "Ag 4d": 1, "the rest": 24}, "states_at_the_fermi_level_per_eV_per_atom_of_its_element": {"Ba 5d": 0.98, "Ag 4d": 0.029, "O 2p": 0.025}}, "structure": {"cell": {"a": 5.328, "c": 17.415}, "sites": [["Ba", "4c", 0, 0.5, 0], ["Ba", "4e", 0, 0, 0.1749], ["Ag", "4e", 0, 0, 0.368], ["O", "2a", 0, 0, 0]], "relaxed_in": "r²SCAN", "starting_structure": "a calculated one from the Alexandria database"}, "ground_state": {"method": "r²SCAN", "program": "our DFT code", "energy_above_hull_meV_per_atom": 61, "magnetic_order": "none"}, "notes_on_the_results": {"notes": ["Within 1.5 eV of the Fermi level the density of states, per eV and atom and averaged over about 0.1 eV, is highest (1.19) at +0.20 eV. It stays above half of that from −0.18 to +0.83 eV. Unaveraged, it is under 0.002, as in a gap or a very light band, from about −2.38 to −1.28 eV.", "The remaining notes are on the crystal's structure and ground state.", "Another structure of this formula, one from Alexandria in space group P2_1/m, lies 22 meV per atom below the crystal."]}, "run_times": {"this_property": ["Our DFT code, r²SCAN single point with density of states, 2 runs (7 atoms, 7×7×7 k-mesh, 13×13×13 k-mesh for the density of states): 12 to 14 s each on 16 vCPUs (AMD EPYC).", "Of these, the runs added for the analysis of the shells (methods run: r²SCAN) used 3.7 vCPU-minutes.", "Of these, the runs added for the analysis of the Fermi level (methods run: r²SCAN) used 3.2 vCPU-minutes.", "A calculation may also rest on runs that weren't added for it."]}}